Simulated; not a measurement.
{"step": "Mo(NH2)(CO)5* → Mo(CO)5* + NH2*", "face": "β-Mo₂N(001)", "about": "Part of a network of reactions for the thermal atomic layer deposition of Mo2N on itself. The slab was cut from the crystal at rev-vdW-DF2's lattice (a = 4.244, c = 7.987 Å), and is 10.3 Å thick, with its lowest 67% of atoms held and Mo and N outermost. In rev-vdW-DF2 it had the lowest surface energy of 12 endings with the film's own formula, of 8 low-index faces that aren't polar, each in its smallest cell. In rev-vdW-DF2's tests of this slab with Cl, CO and an adatom, a finer k-mesh than the energies' moved an energy of adsorption by up to 0.03 eV (1.3%), a wider cell (where the site was the same) by 0.01 eV (0.4%), and more held layers by 0.01 eV (0.6%), where the percentages are of those energies' mean size. In rev-vdW-DF2 3.5% of the bulk crystal's phonon modes are imaginary, down to 125i cm⁻¹, so it may distort, though this slab didn't. By that functional's static energies this ending would take up more N wherever the film is stable, so a lone fragment here binds to a face that would probably be partly covered. Vibrations are taken on a rigid slab, so by the reduced mass the stretch of a bond to one of its N, other than H's, can be a quarter or more too low. The film is taken to be this form of the crystal, though it may grow in another, or be amorphous.", "method": "Plane-wave PAW DFT in our DFT code. rev-vdW-DF2 made the structures and vibrations, from starts that learned potentials proposed, and r²SCAN+rVV10, optB88-vdW and RPBE are single points on those structures. optB88-vdW is close kin to rev-vdW-DF2, so their agreement shows little, and RPBE has no dispersion, so it binds large fragments too weakly. A star marks what is adsorbed. Each fragment is alone in its cell on a clean face, where a film that grows is crowded and rough. Energies are electronic, with no zero-point energy unless they say so. The slab is Mo108N54, with its lowest 108 atoms held, in a cell of 1.62 nm² by 27.5 Å, with a dipole correction. Its k-mesh is 2×2 shifted for structures and 2×2 shifted for energies, which are extrapolated from a Gaussian smearing of 0.2 eV. Each energy had a search for lower electronic states. rev-vdW-DF2's also tested for a magnet, and the other methods have spin only where it found one. Wavenumbers are with the slab held still, so by the reduced mass the stretch of a bond to one of its atoms is too low, by up to about half where that atom is much the lighter. Reactants and products are each at their lowest found, and apart, from runs that aren't among those timed here. Atoms count as bonded within 1.22 times the sum of their covalent radii plus 0.1 Å, and hollows of different stacking aren't told apart.", "search": "The learned potential PET-MAD began 36 scans and 80 guesses with the bonds half made, and refined the lowest, which it also tried at 24 other places. Another learned potential climbed from 32 copies of the lowest tops. DFT tried 2 of the lowest paths, and a lower one may exist. Moves between sites and conformers are taken to be faster than the step. One calculator jumped between all these structures, which is the likely cause of any warning on its trajectory's energy.", "known_errors": ["Against 15 barriers of small molecules on Ru, Rh, Ir and NiAl, derived from measurements (three are those of functionals that match molecular beams, one of them RPBE), the mean absolute error was 0.41 eV (46% of the mean size) in rev-vdW-DF2, 0.50 (55%) in r²SCAN+rVV10, 0.35 (39%) in optB88-vdW and 0.16 (18%) in RPBE. On average rev-vdW-DF2 put the 7 from the gas 0.56 eV (77%) too low, the 5 splittings on the surface 0.29 eV (31%) too low and the 3 recombinations 0.28 eV (22%) too high. In rev-vdW-DF2, 29 differences between them of over 0.2 eV (0.87 on average) were 58% off, and 86% had the right sign. So rev-vdW-DF2 missed our pass mark (0.2 eV and 25%, with differences under 50% off and 85% right in sign). RPBE met it. Trends between faces are barely tested. No measured case had a halogen, a precursor or a large ligand, or was on Mo or a silicide.", "In all 26 whole reactions that were checked against tabulated enthalpies (of metal halides, carbonyls and RuO₄), all four methods put the way from the gaseous precursor to the film too far uphill, by a mean 1.6 to 1.9 eV a molecule (47% to 57% of the mean size). Their spread doesn't show this error, and how it's shared among the steps is unknown.", "A random 162 steps were searched again on PET-MAD alone, about three times as hard and from another seed. In rev-vdW-DF2 its top was over 0.1 eV lower (about 14% of a typical barrier) in 24, and that much higher in 11. Only 10 of the lower ones were converged saddles that lead to the products, and those were at most 0.5 eV lower.", "As a test of the program alone, VASP made r²SCAN+rVV10 single points on the same structures for 1099 steps of smaller fragments without spin. Its barriers differed from our DFT code's by a mean 0.004 eV (0.6% of their mean size), and by at most 0.03."], "outcome": "The top is a saddle that was converged on DFT's forces, with a negative curvature along its mode. DFT relaxations from its two sides gave the structures before and after it. Those could stop at 0.05 eV/Å, so either may be a shelf and no true minimum.", "top_above_the_reactants_eV": {"rev-vdW-DF2": 1.04, "r²SCAN+rVV10": 1.21, "optB88-vdW": 1.03, "RPBE": 0.63, "range": "0.58 eV, 59% of their mean size (0.18 eV without RPBE)"}, "reaction_energy_eV": {"rev-vdW-DF2": -1.36, "r²SCAN+rVV10": -1.31, "optB88-vdW": -1.2, "RPBE": -1.14, "range": "0.22 eV, 18% of their mean size (0.16 eV without RPBE)", "signs": "agree"}, "rates": {"about": "By transition-state theory, at kT/h over the highest in free energy of the top and the two sides, with no tunnelling, diffusion or count of equivalent paths. Where two fragments meet, a constant is per site, and is to be multiplied by both coverages. The adsorbate's atoms vibrate harmonically on a rigid slab, with imaginary modes and those under 50 cm⁻¹ raised to that, which understates the entropy of what is loosely bound.", "°C": [200, 300, 400], "forward": {"rev-vdW-DF2_zero_point_change_to_the_top_eV": -0.06, "rev-vdW-DF2_prefactor_over_the_top_at_300_°C_per_s": "6.2e+13", "log10_rate_constant_per_s": {"rev-vdW-DF2": [3.2, 5.1, 6.5], "r²SCAN+rVV10": [1.4, 3.6, 5.2], "optB88-vdW": [3.3, 5.2, 6.5], "RPBE": [7.6, 8.7, 9.5], "range": [6.2, 5.1, 4.3], "range_without_RPBE": [1.9, 1.6, 1.3]}}, "backward": {"rev-vdW-DF2_zero_point_change_to_the_top_eV": 0.0, "rev-vdW-DF2_prefactor_over_the_top_at_300_°C_per_s": "3.2e+13", "log10_rate_constant_per_s": {"rev-vdW-DF2": [-12.1, -7.6, -4.4], "r²SCAN+rVV10": [-13.4, -8.7, -5.4], "optB88-vdW": [-10.4, -6.2, -3.2], "RPBE": [-5.4, -2.0, 0.3], "range": [8.0, 6.7, 5.7], "range_without_RPBE": [3.0, 2.5, 2.2]}}}, "in_rev-vdW-DF2": {"apart": {"Mo(NH2)(CO)5*": "Mo to 2 Mo; C to 1 Mo; O to 1 Mo (×2); C to 2 Mo; N to 1 Mo", "Mo(CO)5*": "Mo to 4 Mo and 1 N; C to 3 Mo (×2); O to 2 Mo (×2)", "NH2*": "N to 2 Mo"}, "along_the_path": {"before": {"eV_against_the_top_on_the_structures_mesh": -0.72, "parting_Mo1–N12_Å": 2.35, "bonded": "Mo to 2 Mo; C to 2 Mo (×2); O to 1 Mo (×2); N to 1 Mo"}, "top": {"eV_against_the_top_on_the_structures_mesh": 0.0, "parting_Mo1–N12_Å": 3.4, "bonded": "Mo to 2 Mo; C to 2 Mo (×2); O to 1 Mo (×2); N to 1 Mo"}, "after": {"eV_against_the_top_on_the_structures_mesh": -0.55, "parting_Mo1–N12_Å": 4.01, "bonded": "Mo to 2 Mo; C to 2 Mo (×2); O to 1 Mo (×2); N to 2 Mo"}}, "at_the_top": {"bonds_to_the_slab_Å": {"Mo1–Mo(s)": [2.86, 3.31], "C6–Mo(s)": [2.09, 2.57], "O7–Mo(s)": [2.21], "C8–Mo(s)": [2.1, 2.31], "O9–Mo(s)": [2.1], "N12–Mo(s)": [2.05]}, "own_bonds_Å": {"Mo1–C2": 1.99, "C2–O3": 1.16, "Mo1–C4": 2.02, "C4–O5": 1.15, "Mo1–C6": 2.18, "C6–O7": 1.24, "Mo1–C8": 2.2, "C8–O9": 1.28, "Mo1–C10": 1.95, "C10–O11": 1.16}, "bader_charge_e": -1.81, "bader_charges_e": {"Mo1": 1.24, "C2": 0.79, "O3": -1.12, "C4": 0.86, "O5": -1.11, "C6": 0.37, "O7": -1.14, "C8": 0.12, "O9": -1.11, "C10": 0.81, "O11": -1.11, "N12": -1.15}, "work_function_eV": {"clean": 4.16, "with_it": 4.87}, "d_band_centre_of_the_bonded_atoms_when_clean_eV": -0.3, "largest_move_of_a_slab_atom_Å": 0.33, "wavenumbers_cm-1": "180i 20 42 52 57 72 77 80 107 125 144 193 201 262 303 350 367 377 390 404 416 422 433 456 470 480 499 504 516 524 540 561 588 650 1285 1442 1488 1910 1938 1991 3364 3465", "structure_Å": "Mo1 0.00 0.00 2.45; C2 -1.36 1.14 3.35; O3 -2.21 1.77 3.84; C4 -0.26 -1.25 4.02; O5 -0.37 -1.89 4.97; C6 0.54 1.91 1.56; O7 1.32 2.84 1.82; C8 0.60 -1.89 1.50; O9 0.18 -3.05 1.84; C10 1.53 0.58 3.50; O11 2.48 0.92 4.08; N12 -2.96 -1.49 1.66; H13 -2.60 -2.27 2.22; H14 -3.41 -0.81 2.28; Mo(s) 1.77 -1.18 -0.09; Mo(s) -0.18 1.05 -0.20; Mo(s) 1.89 3.08 -0.30; Mo(s) -0.15 -3.23 -0.23; Mo(s) -2.32 -1.15 -0.26"}}, "notes": ["Whatever has over nine atoms other than H is in a wider cell than the rest. Each energy is taken against its own cell's clean slab."], "run_times": ["a search for a fragment's poses with the learned potential PET-MAD (176 atoms): 3,857 s on 16 vCPUs (AMD EPYC).", "a search for a step's saddles with the learned potential PET-MAD (176 atoms): 8,518 s on 16 vCPUs (AMD EPYC).", "rev-vdW-DF2 search for a saddle and its ends in our DFT code, with the learned potential PET-MAD choosing the steps, 2 runs (176 atoms): 2,962 to 4,234 s each on 16 vCPUs (AMD EPYC, Intel Xeon).", "rev-vdW-DF2 relaxation of a slab in our DFT code (162 atoms): 446 s on 16 vCPUs (Intel Xeon).", "rev-vdW-DF2 single point on a slab in our DFT code, with a search for lower electronic states, 3 runs (162 to 176 atoms): 73 to 1,435 s each on 16 vCPUs (AMD EPYC, Intel Xeon).", "r²SCAN+rVV10 single point on a slab in our DFT code, with a search for lower electronic states, 2 runs (162 to 176 atoms): 229 to 1,044 s each on 16 vCPUs (AMD EPYC, Intel Xeon).", "optB88-vdW single point on a slab in our DFT code, with a search for lower electronic states, 2 runs (162 to 176 atoms): 87 to 88 s each on 16 vCPUs (AMD EPYC, Intel Xeon).", "RPBE single point on a slab in our DFT code, with a search for lower electronic states, 2 runs (162 to 176 atoms): 68 to 97 s each on 16 vCPUs (AMD EPYC).", "searches for saddles and their ends with a learned potential, and not DFT (176 atoms): 28 s on one shared H100.", "rev-vdW-DF2 force constants of an adsorbate by finite differences in our DFT code, 3 runs (176 atoms): 1,668 to 2,932 s each on 16 vCPUs (AMD EPYC, Intel Xeon)."]}